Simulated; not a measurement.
{"formula": "Zr2NiAsP", "space_group": "P6_3/mmc", "property": "electron–phonon coupling and superconductivity", "method": {"name": "Harmonic phonons and their coupling to the electrons by linear response in r²SCAN, without spin–orbit coupling, and then the isotropic Eliashberg equations, with an assumed μ* of 0.13, the conventional value (arXiv:cond-mat/9604124), which we take at the phonons' root mean square energy", "program": "dft", "known_error": "In our tests on 39 superconductors it gave 0.3 to 5.5 times the measured transition temperature, and typically 1.3 times, on 20 its λ was typically 1.5 times the value inferred from experiment, and a few metals that hardly superconduct, or don't, got transitions of up to 12 K."}, "notes": ["The mesh of phonons stands for a supercell 11 Å wide. The electrons' smearing of 0.4 eV, with which the phonons were calculated, can hide a weak charge-density wave. For the sums over the Fermi surface, the phonons and their coupling were interpolated onto a much denser mesh.", "A transition temperature of zero means that none was found down to 0.1 K."], "caution": "Some of these results are doubtful; see the notes after them.", "values": {"electron_phonon_coupling_lambda": 0.19, "lambda_by_the_element_that_moves": {"Zr": 0.11, "Ni": 0.03, "As": 0.03, "P": 0.02}, "three_lowest_branches_share_of_lambda_percent": 22, "most_strongly_coupled_share_of_the_zone_that_gives_half_of_lambda_percent": 37, "superconducting_temperature_K": 0.0, "superconducting_temperature_at_other_mu_star_K": {"0.10": 0, "0.16": 0}, "superconducting_temperature_anisotropic_K": 0.0, "sommerfeld_coefficient_with_phonon_enhancement_mJ_per_K2_per_mol_of_formula_units": 2.3, "states_of_both_spins_at_fermi_level_per_eV_per_atom": 0.16, "plasma_energy_eV": 2.3, "root_mean_square_fermi_speed_1e6_m_per_s": 0.46, "coupling_weighted_logarithmic_mean_phonon_energy_meV": 18, "coupling_weighted_root_mean_square_phonon_energy_meV": 21, "lambda_times_mean_square_phonon_energy_meV2": 85, "phonon_energy_below_which_half_of_lambda_lies_meV": 19, "highest_phonon_energy_meV": 53}, "structure": {"cell": {"a": 3.79, "c": 13.451}, "sites": [["Zr", "4f", "1/3", "2/3", 0.6163], ["Ni", "2b", 0, 0, 0.25], ["As", "2a", 0, 0, 0], ["P", "2c", "1/3", "2/3", 0.25]], "relaxed_in": "r²SCAN", "starting_structure": "a calculated one, made by putting other elements into a structure from the Materials Project or the Crystallography Open Database and relaxing it with the learned potential PET-OMat"}, "ground_state": {"method": "r²SCAN", "program": "dft", "energy_above_hull_meV_per_atom": 0, "magnetic_order": "none"}, "notes_on_the_results": {"notes": ["With an eighth of the points on the mesh for the Fermi surface, λ comes out 2% higher. The full mesh's density of states is within 3% of the converged one. The phonons' own mesh wasn't refined. The phonons were calculated directly at none of the wavevectors that would double the primitive cell, so an instability there could be missed."]}, "run_times": {"this_property": ["r²SCAN single point, 2 runs (10 atoms): 5 s (72 k-points) and 13 s (676 k-points) on 4 vCPUs (Intel Xeon).", "r²SCAN relaxation (10 atoms, 300 k-points, 2 steps): 9 s on 4 vCPUs (Intel Xeon).", "r²SCAN DFPT electron–phonon coupling with its ground state, Boltzmann resistivity and Eliashberg equations (10 atoms, 243 k-points, 9-point q-mesh, 4,608-point fine k- and q-mesh): 27 min on 60 vCPUs (Intel Xeon).", "Together these used 27 vCPU-hours."]}}